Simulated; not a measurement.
{"formula": "Ag2In2SiS6", "space_group": "Cc", "property": "electronic permittivity and Born charges", "method": {"name": "HSE06 perturbation theory, with the ions held, on the structure from r²SCAN", "program": "dft", "known_error": "In our tests of HSE06 on 19 crystals without moments, the electronic permittivity was typically 2% from the measured one, and at worst 35% too low."}, "notes": ["Those differ slightly, which adds to the error of any difference between the runs, and can by itself fail a check.", "The indices and the reflectance, at normal incidence, hold well below the gap and above the vibrations, and the polarisability is by Clausius and Mossotti's relation. A single permittivity is a mean over directions, and the single index and the reflectance follow from the mean electronic permittivity. The principal indices are listed lowest first, and the birefringence is their spread.", "Tensors have x along a and y in the plane of a and b, and a Born tensor is that of the atom at its site's listed position, with a row for each direction of the field. An element's sites are numbered in the structure's order.", "The structure's stability wasn't tested in HSE06.", "The remaining notes are on the crystal's structure and ground state.", "r²SCAN puts Cu's and Ag's filled d levels too high, so such a compound's gap is typically 0.6 to 1.1 eV too narrow, and can close."], "caution": "Some of these results are doubtful; see the notes after them.", "values": {"electronic_permittivity": 5.48, "refractive_index": 2.34, "principal_refractive_indices": [2.3, 2.353, 2.372], "birefringence": 0.073, "reflectance_below_the_gap": 0.161, "electronic_polarisability_Å3_per_formula_unit": 36.4, "electronic_permittivity_tensor": [[5.55, 0, -0.04], [0, 5.29, 0], [-0.04, 0, 5.61]], "born_charges_e": [{"site": "Ag1", "mean": 1.19, "tensor": [[1.16, 0, 0.07], [-0.15, 1.29, -0.03], [0.06, 0.05, 1.12]]}, {"site": "Ag2", "mean": 1.16, "tensor": [[1.15, -0.14, 0.07], [-0.17, 1.21, -0.01], [0.1, -0.14, 1.13]]}, {"site": "In1", "mean": 2.86, "tensor": [[3.14, -0.3, -0.1], [-0.34, 2.34, -0.25], [-0.22, 0, 3.12]]}, {"site": "In2", "mean": 2.86, "tensor": [[2.92, -0.04, -0.32], [0.18, 2.46, -0.08], [-0.33, -0.12, 3.19]]}, {"site": "Si", "mean": 2.72, "tensor": [[2.65, -0.65, -0.34], [-0.33, 2.69, 0.1], [0.09, -0.64, 2.83]]}, {"site": "S1", "mean": -1.77, "tensor": [[-1.97, 0.33, 0.34], [0.31, -1.47, 0.26], [0.33, 0.2, -1.89]]}, {"site": "S2", "mean": -1.8, "tensor": [[-1.72, 0.34, 0.29], [0.33, -1.18, -0.16], [0.2, -0.11, -2.49]]}, {"site": "S3", "mean": -1.81, "tensor": [[-1.33, 0.03, 0.05], [0.16, -2.01, -0.39], [-0.01, -0.57, -2.08]]}, {"site": "S4", "mean": -1.79, "tensor": [[-2.24, 0.56, 0.38], [0.52, -1.96, -0.18], [0.23, -0.09, -1.16]]}, {"site": "S5", "mean": -1.81, "tensor": [[-1.54, -0.09, -0.09], [-0.06, -1.65, -0.16], [-0.13, -0.05, -2.24]]}, {"site": "S6", "mean": -1.83, "tensor": [[-2.22, 0.59, -0.34], [0.56, -1.72, -0.04], [-0.31, -0.17, -1.54]]}]}, "structure": {"cell": {"a": 12.247, "b": 7.209, "c": 12.225, "beta": 109.39}, "sites": [["Ag", "4a", 0, 0.0871, 0], ["Ag", "4a", 0.1998, 0.2908, 0.6515], ["In", "4a", 0.019, 0.4055, 0.3023], ["In", "4a", 0.3388, 0.0616, 0.0001], ["Si", "4a", 0.2722, 0.2327, 0.2445], ["S", "4a", 0.0087, 0.2633, 0.4838], ["S", "4a", 0.2021, 0.2564, 0.0613], ["S", "4a", 0.2011, 0.003, 0.7994], ["S", "4a", 0.2231, 0.474, 0.3183], ["S", "4a", 0.393, 0.2293, 0.6156], ["S", "4a", 0.4551, 0.2401, 0.2957]], "relaxed_in": "r²SCAN", "starting_structure": "a calculated one from the Materials Project"}, "ground_state": {"method": "r²SCAN", "program": "dft", "energy_above_hull_meV_per_atom": 0, "magnetic_order": "none"}, "notes_on_the_results": {"notes": ["The field's k-mesh was a little too coarse. So HSE06's response is corrected by two thirds of the change that r²SCAN shows from that mesh to a converged one, since HSE06's electronic permittivity changed by about that share in our tests. Uncorrected, the mean electronic permittivity is 5.40.", "Where the gap without exact exchange is narrow or closed, as it is here, HSE06's electronic permittivity can be far off."]}, "run_times": {"this_property": ["HSE06 single point (22 atoms, 18 k-points): 48 s on 16 vCPUs (AMD EPYC).", "HSE06 DFPT permittivity and Born charges with their ground state (22 atoms, 18 k-points): 18 min on 32 vCPUs (AMD EPYC).", "r²SCAN DFPT permittivity and Born charges with their ground state (22 atoms, 18 k-points): 3.0 min on 16 vCPUs (AMD EPYC).", "r²SCAN DFPT permittivity and Born charges with their ground state (22 atoms, 63 k-points, further k-points of its own for the field's response): 1.9 min on 16 vCPUs (AMD EPYC).", "Together these used 11 vCPU-hours."]}}